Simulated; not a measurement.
{"material": "amorphous In₈₁Mg₁₉ oxide", "nominal_atomic_percent": {"In": 33.68, "Mg": 7.9, "O": 58.42}, "how_its_cells_were_made": "The learned potential PET-MAD-S 1.6 cooled 6 melts of about 101 atoms (starting temperature 3100 to 3500 K) at 67 to 210 K/ps, with its pressure corrected to DFT's, to 45% of their starting temperature, and then to 300 K in a few ps. VASP, in r²SCAN+rVV10 without spin, then relaxed each glass's atoms and volume at 0 K. Springs kept the hot anions from pairing. So fast a quench leaves more disorder than a real glass has, and the composition may really crystallise or unmix.", "cells": 6, "density": {"method": "The volume that VASP's r²SCAN+rVV10 gave after the learned potential's quench.", "known_error": "It was 4% from the measured density (root mean square) in 45 oxide glasses and dense films.", "g_per_cm3": 6.4}, "thermal_conductivity": {"method": "Calculated by the harmonic theory of Allen and Feldman, in r²SCAN+rVV10 without spin, by our plane-wave PAW DFT code. That relaxed each cell's atoms again at its volume, to 0.003 eV/Å, and found its force constants by perturbation theory, at 500 eV and Γ. They were interpolated to 4×4×4 wavevectors, with the long-ranged forces of the Born charges. A mode's diffusivity sums its couplings to the others by the heat flux, and we gave that sum's delta function a Gaussian's standard deviation of 1 to 1.1 meV, which is four spacings of the lower half of the modes. The modes have Bose–Einstein statistics, and the structure is frozen at every temperature. Anharmonicity, the long free paths of sound waves, any electrons' heat and a film's interfaces are left out.", "known_error": "It usually reads low, and it failed its check on films. For about 55 bulk oxide glasses at room temperature, it gave a median 0.8 of the measured value, and 0.65 to 1.1 for eight in ten. About a quarter of those were measured as diffusivities, which we multiplied by our own heat capacities. For 19 oxide and nitride films the median was 0.8 too, but that range was 0.5 to 1.6, and it predicted the changes between one laboratory's films no better than assuming none. In–Zn and In–Ga–Zn oxides read 0.45 to 0.75, and no oxide of Hf or Zr could be checked. Other temperatures are nearly unchecked, and the cold values can be much lower still, as Si₃N₄'s was at 100 K.", "numerical_tests": "In tests on three to fourteen oxide cells each, other k-points, a higher cutoff or HSE06 moved the value at 300 K by under 2%. Twice the atoms moved Al₂O₃'s by 2%, and SiO₂'s by −1 ± 8%. VASP's force constants, with our own sum, agreed within 3% in two cells.", "cautions": ["Some of these results are doubtful; see the notes after them."], "at_300_k_w_per_m_k": 0.803, "its_standard_error_over_the_cells": 0.009, "by_cell_at_300_k_w_per_m_k": {"1": 0.814, "2": 0.802, "3": 0.817, "4": 0.788, "5": 0.768, "6": 0.831}, "thermal_diffusivity_at_300_k_mm2_per_s": 0.318, "by_temperature_w_per_m_k": {"100 K": 0.441, "150 K": 0.585, "200 K": 0.686, "250 K": 0.756, "300 K": 0.803, "400 K": 0.86, "500 K": 0.89, "600 K": 0.908}, "notes_on_the_results": {"cautions": ["In cells 4, 5 and 6, the Bragg reflections are near or over our limit for a glass, so there may be some crystalline order.", "In cell 2, some interpolated modes away from Γ are imaginary, and are left out."]}}, "minimum_thermal_conductivity": {"method": "Cahill and Pohl's formula, for comparison, with the speeds of sound from Voigt's averages of VASP's r²SCAN+rVV10 elastic constants. For those a learned potential proposed how the ions follow a strain.", "known_error": "For about 75 oxides and nitrides, the value at 300 K was a median 1.0 times the measured one, and 0.7 to 1.6 for eight in ten. Such cells' Young's moduli average about a fifth under the measured ones, so the speeds are probably a tenth low.", "longitudinal_and_transverse_speeds_km_per_s": [5.03, 2.55], "at_300_k_w_per_m_k": 0.91, "at_high_temperature_w_per_m_k": 1.0}, "thermodynamics": {"method": "Our harmonic sums over the same r²SCAN+rVV10 modes of our DFT code, at constant volume.", "known_error": "They weren't checked against measurements. They leave out anharmonicity, expansion, the glass transition and the configurational entropy.", "heat_capacity_j_per_g_k": {"100 K": 0.172, "150 K": 0.255, "200 K": 0.318, "250 K": 0.363, "300 K": 0.395, "400 K": 0.434, "500 K": 0.455, "600 K": 0.468}, "vibrational_entropy_at_300_k_j_per_k_and_mole_of_atoms": 21.6, "zero_point_energy_mev_per_atom": 61.3}, "vibrations": {"method": "Our sums over the same harmonic r²SCAN+rVV10 modes and Allen–Feldman diffusivities of our DFT code, with the cells pooled. A participation ratio is 1 where all atoms share a mode's energy equally.", "known_error": "They weren't checked against measurements. In four cells of various glasses, VASP's wavenumbers agreed within about 5 cm⁻¹ (root mean square). So small a cell describes the lowest band poorly, and overstates a localised mode's participation ratio.", "columns": ["per cent of the modes", "their mean diffusivity in mm²/s", "per cent of the conductivity at 300 K", "their mean participation ratio at Γ", "per cent of the infrared intensity at Γ, by the Born charges of every cell"], "by_wavenumber_per_cm": {"0 to 50": [1.8, 0.925, 6.6, 0.18, 0.2], "50 to 100": [9.1, 0.491, 17.5, 0.25, 1.2], "100 to 150": [11.5, 0.426, 18.9, 0.29, 2.4], "150 to 200": [9.4, 0.363, 12.8, 0.33, 3.9], "200 to 250": [7.5, 0.246, 6.7, 0.34, 5.8], "250 to 300": [7.4, 0.19, 4.8, 0.3, 9.9], "300 to 350": [8.2, 0.226, 6.1, 0.31, 13.3], "350 to 400": [7.9, 0.255, 6.2, 0.31, 15.0], "400 to 450": [7.6, 0.276, 6.0, 0.31, 17.3], "450 to 500": [7.3, 0.269, 5.2, 0.3, 12.7], "500 to 550": [7.0, 0.241, 4.1, 0.28, 7.8], "550 to 600": [6.7, 0.211, 3.1, 0.24, 4.7], "600 to 650": [5.2, 0.158, 1.6, 0.17, 3.2], "650 to 700": [2.7, 0.082, 0.4, 0.07, 1.9], "700 to 750": [0.6, 0.033, 0.0, 0.03, 0.6]}}, "dielectric_response": {"method": "Perturbation theory in r²SCAN+rVV10 by our DFT code, on a shifted 2×2×2 mesh, with the ions' part from the harmonic modes at Γ. One soft mode can dominate that part in a cell, so these are medians over every cell.", "known_error": "These weren't themselves checked against measurements. In 356 oxide cells both constants were a median 2% above those of a method in VASP, whose static constant erred by about 25% against measured oxides. That one was 1.6 to 1.8 times too high for five of nine films with much La or Zr, and only 0.4 to 0.6 of the four highest measured constants, those of Nb₂O₅, SrTa₂O₆, LaLuO₃ and a bismuth borate.", "electronic_dielectric_constant": 4.32, "static_dielectric_constant": 15.0, "mean_born_charges_e": {"In": 3.21, "Mg": 2.08, "O": -2.13}}, "notes_on_the_results": {"remarks": ["1 of the 6 melts showed Bragg peaks at first, and ended amorphous only when cooled again, faster."]}, "run_times": ["r²SCAN+rVV10 relaxation, perturbation theory with a field and Allen–Feldman sums in our DFT code, 6 runs (101 atoms): 604 to 739 s each on 16 vCPUs (AMD EPYC)."]}